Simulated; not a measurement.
{"formula": "C16H18O2", "space_group": "C2/c", "property": "relaxed structure and formation energy", "method": {"name": "r²SCAN+rVV10", "program": "dft", "known_error": "On molecular and organic crystals with hydrogen in our tests, none with a Hubbard U, it put 14 formation energies 0.1 eV per atom below their measured enthalpies, and made volumes 5% too small, on average. Its competing phases and elements may have used any of our builds. Put on one zero, their energies agreed within 0.13 meV per atom in nine of ten, but about one magnetic run in fifty ended in another state."}, "notes": ["The hull is built from a list of measured and predicted phases of these elements, in the same method. Most of those were relaxed by a learned potential and then loosely by DFT, which in a few left the potential's cell as it was.", "The formation energy leaves out zero-point energy, which matters with so much hydrogen.", "The cohesive energy is relative to free atoms, and not to free molecules.", "An organic compound can lie far above the hull and still keep, since its bonds change only over high barriers.", "The groups are judged by their atoms' distances, and leave out bonds to metals.", "A label such as C1 counts that element's sites, in the structure's order.", "The formation energy is relative to graphite, H₂ molecules and O₂ molecules.", "Our list of phases has no other structure of this formula, so none was compared.", "In a crystal of molecules, the gap in r²SCAN+rVV10 was typically 35 to 45% narrower than by G₀W₀ in our tests."], "structure": {"cell": {"a": 26.16, "b": 5.361, "c": 9.159, "beta": 97.23}, "sites": [["C", "8f", 0.0258, -0.0082, 0.2222], ["C", "8f", 0.0725, 0.228, 0.0635], ["C", "8f", 0.0745, 0.4372, 0.9734], ["C", "8f", 0.1137, 0.0615, 0.0811], ["C", "8f", 0.1172, 0.4767, 0.9011], ["C", "8f", 0.1561, 0.1048, 1.0062], ["C", "8f", 0.1588, 0.3111, 0.9153], ["C", "8f", 0.2041, 0.3581, 0.8332], ["H", "8f", 0.0298, 0.1827, 0.6623], ["H", "8f", 0.042, 0.4361, 0.4583], ["H", "8f", 0.0569, 0.0024, 0.3137], ["H", "8f", 0.1131, 0.1025, 0.6497], ["H", "8f", 0.1182, 0.361, 0.3308], ["H", "8f", 0.1876, -0.0285, 0.0187], ["H", "8f", 0.1918, 0.377, 0.7149], ["H", "8f", 0.2234, 0.4671, 0.3685], ["H", "8f", 0.2325, 0.2085, 0.8501], ["O", "8f", 0.0285, 0.2007, 0.127]], "relaxed_in": "r²SCAN+rVV10", "before_relaxation": {"source": "a measured one from the Crystallography Open Database", "space_group": "C2/c", "cell": {"a": 27.173, "b": 5.551, "c": 9.278, "beta": 93.55}, "sites": [["C", "8f", 0.0249, 0.0048, 0.221], ["C", "8f", 0.0721, 0.2313, 0.0597], ["C", "8f", 0.0745, 0.4268, 0.9695], ["C", "8f", 0.1115, 0.0757, 0.0739], ["C", "8f", 0.1157, 0.4681, 0.8951], ["C", "8f", 0.1527, 0.1203, 0.9974], ["C", "8f", 0.1558, 0.3158, 0.9068], ["C", "8f", 0.2013, 0.3646, 0.8241], ["H", "8f", 0.03, 0.1444, 0.6696], ["H", "8f", 0.0479, 0.4679, 0.4589], ["H", "8f", 0.0499, 0.0169, 0.2998], ["H", "8f", 0.1105, 0.0578, 0.6342], ["H", "8f", 0.1166, 0.3978, 0.3353], ["H", "8f", 0.1793, 0.0147, 0.0075], ["H", "8f", 0.1924, 0.3637, 0.7223], ["H", "8f", 0.2147, 0.481, 0.3515], ["H", "8f", 0.2254, 0.2418, 0.8461], ["O", "8f", 0.0286, 0.2044, 0.1256]]}}, "values": {"formation_energy_eV_per_atom": -0.143, "energy_above_hull_meV_per_atom": 160, "cohesive_energy_eV_per_atom": 4.9, "band_gap_eV": 3.71, "gap_is_direct": false, "least_direct_gap_eV": 3.73, "density_g_per_cm3": 1.26, "volume_Å3_per_atom": 8.85, "magnetic_order": "none", "covalent_groups_of_non_metals_per_formula_unit": {"C16H18O2": 1}, "dimensions_of_bonding": 0, "is_polar": false, "nearest_neighbours_Å": {"C–H": 1.08, "C–O": 1.36, "C–C": 1.38}, "neighbours": {"C1": "2 H at 1.09 and 1.10 Å (109° apart), 1 O at 1.43 Å and 1 C at 1.50 Å (O–C–C 109°)", "C2": "1 O at 1.36 Å and 2 C at 1.39 and 1.40 Å", "C3, C4, C5 and C6": "1 H at 1.08 to 1.09 Å and 2 C at 1.38 to 1.40 Å (C–C–C 119 to 122°)", "C7": "3 C (1 at 1.39, 1 at 1.40 and 1 at 1.50 Å)", "C8": "3 H (2 at 1.09 and 1 at 1.10 Å) and 1 C at 1.50 Å", "H1, H2, H3, H4, H5, H6, H7, H8 and H9": "1 C at 1.08 to 1.10 Å", "O": "2 C at 1.36 and 1.43 Å (117° apart)"}, "lowest_mixture_of_other_formulas": [{"formula": "CH4", "space_group": "I-43m", "share_of_atoms": 0.486, "formation_energy_eV_per_atom": -0.258, "structure_is_from": "the Materials Project"}, {"formula": "C", "share_of_atoms": 0.347}, {"formula": "H2O", "space_group": "R-3", "share_of_atoms": 0.167, "formation_energy_eV_per_atom": -1.067, "structure_is_from": "the Materials Project"}], "energy_above_that_mixture_meV_per_atom": 160}, "measured": ["Measured at an unlisted temperature: a = 27.173 Å, b = 5.551 Å, c = 9.278 Å and β = 93.55° (Wang et al., Acta Crystallographica E, 2010; COD 2227837). The relaxed volume is 8.8% smaller. In the measured cell, the relaxed fractional coordinates put every atom but H within 0.15 Å of its measured place, and every H within 0.35 Å. A measured place of H is often rough, above all where it was found with X-rays, which hardly see H and put it too near the atom that it is bonded to."], "notes_on_the_results": {"notes": ["DFT reaches this structure both by itself and after a learned potential has taken the relaxation's first steps. No distortion of lower symmetry was looked for, except any that an order of spins or orbitals brings, so the crystal may be unstable against one.", "Its volume ends 9% smaller than in the measured structure from which it began. The calculation leaves out thermal and zero-point expansion.", "The strongest bonds, judged by their lengths, form separate C₁₆H₁₈O₂ groups, and the shortest contact between those is H–O at 2.29 Å. Between atoms other than H it is C–O at 3.35 Å.", "No moments survive from a start with parallel spins.", "The band gap is indirect, from a point near k = (1, 0.13, 0) to Γ. At their nearest, the two edges' k-points lie 0.29 Å⁻¹ apart. The least direct gap lies at the zone-boundary point k = (1, 0, 0). Here k is in the reciprocal axes of the conventional cell."]}, "run_times": {"relaxation_and_ground_state": ["The learned potential PET-MAD, first guess at the structure, which DFT may not use (72 atoms): 41 s on 4 vCPUs (AMD EPYC).", "r²SCAN+rVV10 single point, 2 runs (72 atoms, spin-polarised): 9 s (25 k-points) and 11 s (15 k-points) on 16 vCPUs.", "r²SCAN+rVV10 relaxation, 3 runs (72 atoms): from 17 s (80 k-points, 2 steps) to 47 s (15 k-points, 11 steps) on 16 vCPUs (Intel Xeon), summing to 90 s.", "r²SCAN+rVV10 single point with band energies, 2 runs (72 atoms, 25 k-points): 16 s (bands at 44 k-points) and 19 s (bands at 29 k-points) on 16 vCPUs (Intel Xeon).", "Together these used 41 vCPU-minutes."]}}